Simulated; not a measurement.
{"formula": "Zn2SnSiN4", "space_group": "I-4", "property": "band gap", "method": {"name": "HSE06, without phonons or spin–orbit coupling, but for the values that name the coupling", "program": "dft", "known_error": "In our tests on 150 semiconductors to which it gave 1 to 4 eV, HSE06 missed the measured gap by 0.3 eV on average, and was up to about 1 eV too narrow in ionic ones."}, "notes": ["HSE06's band edges were sought on its k-mesh, at points where the ground state's bands lie at or near their edges, and where its own levels pointed to a narrower gap. So a place that symmetry doesn't fix is usually taken from those bands, and is only rough.", "The change that spin–orbit coupling makes to the gap is from HSE06 made self-consistent with it.", "Coordinates of k are in the reciprocal axes of the conventional cell."], "values": {"band_gap_eV": 2.77, "gap_type": "indirect", "valence_top_at": "near k = (0.57, 0.01, 0)", "conduction_bottom_at": "Γ", "least_direct_gap_eV": 2.87, "least_direct_gap_at": "Γ", "band_gap_with_spin_orbit_eV": 2.76, "least_direct_gap_with_spin_orbit_eV": 2.87}, "structure": {"cell": {"a": 4.589, "c": 8.936}, "sites": [["Zn", "2a", 0, 0, 0], ["Zn", "2c", 0, 0.5, 0.25], ["Sn", "2b", 0, 0, 0.5], ["Si", "2d", 0, 0.5, 0.75], ["N", "8g", 0.2197, 0.2762, 0.8626]], "relaxed_in": "r²SCAN", "starting_structure": "a calculated one from the Open Quantum Materials Database"}, "ground_state": {"method": "r²SCAN", "program": "dft", "energy_above_hull_meV_per_atom": 26, "band_gap_eV": 1.84, "band_gap_with_spin_orbit_eV": 1.83, "magnetic_order": "none"}, "run_times": {"this_property": ["HSE06 single point with band energies, 2 runs (8 atoms): 12 s (4×4×4 k-mesh, bands at 1 k-point) and 16 s (5×5×5 k-mesh, bands at 5 k-points) on 16 vCPUs (AMD EPYC).", "HSE06+SOC single point with band energies (8 atoms, 4×4×4 k-mesh, bands at 1 k-point): 51 s on 16 vCPUs (AMD EPYC).", "Together these used 21 vCPU-minutes."]}}